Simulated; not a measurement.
{"title": "The residual resistivity of Al2Y (C15) with vacancies on sites of Al, 5.9 for each 100 of all its sites, which is 9% of its Al sites", "composition, at.%": {"Y": 35.4, "Al": 64.6}, "the perfect crystal": "Al2Y (C15), Fd-3m (227)", "series": ["The residual resistivity of Al2Y (C15) with vacancies on sites of Al", "The residual resistivity of Al2Y (C15) with defects, about 6 for each 100 of all the crystal's sites", "The residual resistivity of aluminides with vacancies on sites of Al, about 6 for each 100 of all the crystal's sites"], "method": "The Kubo–Greenwood formula, summed by our own script on the levels and velocities of plane-wave PAW DFT in VASP 6.6.1, in r²SCAN, PBEsol and LDA, all on structures that PBEsol relaxed at 400 eV on 2×2×2 k-points. Each method has one self-consistent run on each cell, on 8 other inequivalent k-points, at 400 eV, with a Gaussian smearing of 0.1 eV and the PBE PAW datasets Al and Y_sv. The runs have no spin, and no moments were tried. A periodic cell conducts perfectly by itself, so each one's conductivity, as a mean over directions, was summed with an added scattering rate η of 0.1 to 0.5 eV (a Lorentzian's half width), and fitted to 1/(ρ + aη) + cη. The result is the cells' mean ρ, and the extrapolation is our own. The atoms are at rest, so it leaves out phonons, as well as grain boundaries, surfaces, spin–orbit coupling and localisation beyond the cell.", "structures found by": "Three supercells of different shapes each had 68 Y and 136 Al sites. In each, 12 random Al atoms were taken out. Each cell was shaken and relaxed on the learned potential PET-MAD, and PBEsol then relaxed its atoms and its cell. The disorder is frozen in, and wasn't annealed. We didn't calculate whether the crystal would hold so much, or would hold it in this form, so a real film may instead have other defects, clusters or a second phase.", "our tests": "We compared about 680 of our results with about 3 defects for each 100 sites, in PBEsol, with the dilute limit by another method and program, which they needn't match exactly. In hosts with ample carriers, about 530 defects with no spin gave a median of 0.99 times that limit, with four fifths between 0.78 and 1.22 times, and all between 0.3 and 2.5. Another 70 weak scatterers, whose limit is under 5 µΩ·cm, gave 0.8 to 2.3 times, and 34 that were run with spin 0.2 to 1.9. In semimetals and other hosts with few carriers, 46 gave 0.1 to 3.3 times. That leaves out the cases that we call unresolved and ten whose guests lay in another place, and no larger amount was compared. The functionals share these errors, so their spread is no bound on them.", "lab check": "This method narrowly passed its lab check on crystals. r²SCAN (or PBEsol, for three with moments) was off by a factor of 1.32 on average, where our limit for passing is 1.35, against the measured residual resistivities of 21 crystals with 2 to 26% of vacancies or solutes. It gave 0.6 to 1.3 times the measured value, but 3.5 times for one nitride whose perfect crystal is unstable. It put in the right order all ten pairs that differ only in amount, and whose measured values differ by over 20%. None had interstitials or exchanged atoms, and none was of NiAl, TiN, Ru, Mo, Rh or Ir.", "doubts": ["Some of these results are doubtful; see the notes after them."], "results": {"r²SCAN": {"the residual resistivity, in µΩ·cm": 108, "the same from each cell alone, µΩ·cm": [111, 108, 103], "the same from η of 0.2 to 0.6 eV, µΩ·cm": 111, "the same for the perfect crystal, which should give zero, µΩ·cm": 9.0, "states at the Fermi level, per eV and atom": 0.58, "the perfect crystal's states there": 0.59}, "PBEsol": {"the residual resistivity, in µΩ·cm": 106, "the same from each cell alone, µΩ·cm": [108, 109, 101], "the same from η of 0.2 to 0.6 eV, µΩ·cm": 109, "the same for the perfect crystal, which should give zero, µΩ·cm": 10.8, "states at the Fermi level, per eV and atom": 0.67, "the perfect crystal's states there": 0.71}, "LDA": {"the residual resistivity, in µΩ·cm": 106, "the same from each cell alone, µΩ·cm": [108, 109, 102], "the same from η of 0.2 to 0.6 eV, µΩ·cm": 110, "the same for the perfect crystal, which should give zero, µΩ·cm": 11.0, "states at the Fermi level, per eV and atom": 0.68, "the perfect crystal's states there": 0.73}}, "the methods' range, as % of their mean": 2, "the resistivity over the number of defects for each 100 of all the sites, µΩ·cm": {"r²SCAN": 18, "PBEsol": 18, "LDA": 18}, "each element's rough share of the states at the Fermi level within the atoms' spheres, in r²SCAN, %": {"Y": 85, "Al": 15}, "the relaxed cells, in PBEsol": {"density, g/cm³": 3.89, "the perfect crystal's density, g/cm³": 3.98, "swelling over the perfect crystal with as many sites, % by volume (unsure by 0.5 points or more)": -1.1, "the largest principal strain of any cell against the perfect crystal, at equal volumes, % (unsure by up to 2 points)": 0.5, "rms move of the atoms from their sites, Å": 0.04, "shortest and typical distance from an atom of the first element to the nearest of the second, Å": {"Y–Y": [3.24, 3.34], "Y–Al": [3.15, 3.2], "Al–Al": [2.68, 2.74]}}, "the first cell": {"vectors, Å": [[3.907, -11.675, 7.774], [-11.656, -7.756, -3.878], [7.82, -7.798, -15.573]], "atoms, Å": [["Al", 2.96, -10.7, -12.66], ["Al", 2.96, -12.65, -10.71], ["Al", 4.91, -12.66, -12.66], ["Al", 4.91, -10.7, -10.71], ["Al", -4.84, -14.55, -16.54], ["Al", 6.87, -8.75, -10.71], ["Al", -2.87, -16.51, -16.54], ["Al", -2.84, -14.55, -14.6], ["Al", 2.96, -14.59, -8.76], ["Al", 2.97, -16.53, -6.81], ["Al", 4.91, -16.55, -8.77], ["Al", 4.92, -14.59, -6.82], ["Al", 6.85, -10.7, -8.77], ["Al", 6.85, -12.65, -6.83], ["Al", -2.86, -20.4, -12.65], ["Al", -2.86, -18.46, -10.7], ["Al", -0.92, -14.54, -12.68], ["Al", -0.91, -16.51, -10.73], ["Al", 1.06, -16.52, -12.68], ["Al", 1.02, -14.58, -10.72], ["Al", 3.0, -18.48, -4.84], ["Al", -0.91, -8.72, -10.7], ["Al", 1.01, -8.73, -12.63], ["Al", 6.89, -14.63, -4.88], ["Al", 6.86, -16.57, -2.96], ["Al", -2.87, -22.38, -6.82], ["Al", -0.91, -18.46, -8.76], ["Al", -0.92, -20.41, -6.8], ["Al", 1.02, -20.42, -8.75], ["Al", 1.04, -18.47, -6.8], ["Al", -0.94, -10.68, -8.75], ["Al", -0.94, -12.64, -6.82], ["Al", 1.01, -12.64, -8.76], ["Al", 1.01, -10.69, -6.82], ["Al", 2.92, -6.81, -8.79], ["Al", 2.95, -8.75, -6.81], ["Al", 4.89, -8.76, -8.77], ["Al", 4.88, -6.81, -6.84], ["Al", -0.91, -22.34, -4.87], ["Al", -4.8, -12.63, -10.71], ["Al", -2.85, -12.63, -12.68], ["Al", -2.88, -10.66, -10.7], ["Al", -0.93, -14.59, -4.87], ["Al", -0.96, -16.56, -2.91], ["Al", 1.02, -16.53, -4.87], ["Al", 1.02, -14.6, -2.91], ["Al", 2.96, -10.7, -4.87], ["Al", 2.95, -12.65, -2.92], ["Al", 4.92, -12.66, -4.86], ["Al", 4.91, -10.71, -2.9], ["Al", -4.84, -14.56, -8.75], ["Al", -4.82, -16.52, -6.8], ["Al", -2.87, -16.51, -8.76], ["Al", -2.88, -14.58, -6.81], ["Al", 2.98, -14.61, -0.95], ["Al", 2.97, -16.51, 0.98], ["Al", 4.92, -16.54, -0.98], ["Al", -4.79, -18.49, -4.81], ["Al", -4.84, -20.46, -2.87], ["Al", -2.87, -20.39, -4.84], ["Al", -0.95, -6.82, -4.86], ["Al", -0.96, -8.76, -2.9], ["Al", 1.0, -8.75, -4.87], ["Al", 0.99, -6.81, -2.91], ["Al", 2.92, -4.84, -2.95], ["Al", -6.81, -12.59, -8.76], ["Al", -6.81, -10.67, -6.81], ["Al", -0.97, -18.45, -0.98], ["Al", -4.83, -8.75, -6.79], ["Al", -2.9, -8.75, -8.74], ["Al", -2.9, -6.79, -6.81], ["Al", -0.95, -10.72, -0.98], ["Al", -0.97, -12.7, 0.98], ["Al", 1.01, -12.64, -0.98], ["Al", 0.98, -10.73, 0.98], ["Al", 2.95, -6.8, -0.97], ["Al", 2.94, -8.78, 0.99], ["Al", -6.77, -16.52, -4.86], ["Al", -6.76, -14.58, -2.88], ["Al", -4.85, -10.71, -4.86], ["Al", -4.83, -12.67, -2.88], ["Al", -2.88, -12.63, -4.87], ["Al", -2.88, -10.71, -2.92], ["Al", -0.99, -14.62, 2.93], ["Al", -2.95, -4.88, -4.81], ["Al", 0.97, -14.58, 4.86], ["Al", 2.95, -10.76, 2.96], ["Al", 4.89, -12.74, 2.92], ["Al", -6.77, -18.48, 0.98], ["Al", -4.82, -16.44, 0.96], ["Al", -2.9, -16.45, -0.93], ["Al", -4.89, -6.8, -1.01], ["Al", -2.94, -8.78, -0.93], ["Al", -2.96, -6.84, 0.96], ["Al", -0.99, -2.9, -0.99], ["Al", -0.99, -4.87, 0.95], ["Al", 0.98, -4.88, -0.96], ["Al", 0.99, -2.91, 0.97], ["Al", -4.81, -18.44, 2.95], ["Al", -8.71, -8.7, -2.91], ["Al", -6.78, -8.7, -4.81], ["Al", 2.96, -18.46, -12.68], ["Al", 2.96, -20.42, -10.71], ["Al", -2.92, -12.67, 2.88], ["Al", 4.91, -18.51, -10.73], ["Al", 6.85, -14.61, -12.67], ["Al", 6.85, -16.55, -10.72], ["Al", 0.99, -8.77, 2.92], ["Al", 8.8, -14.6, -10.72], ["Al", -8.72, -10.69, -0.97], ["Al", -0.9, -20.39, -14.59], ["Al", -6.76, -12.66, -0.97], ["Al", 1.06, -18.45, -14.6], ["Al", 6.85, -18.5, -8.76], ["Al", 6.85, -20.46, -6.85], ["Al", 8.82, -20.44, -8.78], ["Al", 8.79, -18.47, -6.8], ["Al", -0.92, -22.35, -12.65], ["Al", -0.95, -24.31, -10.68], ["Al", -6.82, -16.52, 2.93], ["Al", 1.01, -22.35, -10.71], ["Al", 2.96, -22.39, -8.74], ["Al", 1.01, -12.67, -16.58], ["Al", 0.99, -10.73, -14.61], ["Y", 2.01, -13.59, -13.66], ["Y", 0.03, -15.59, -15.58], ["Y", 5.87, -9.73, -13.65], ["Y", 3.9, -11.72, -15.54], ["Y", 2.01, -17.5, -9.74], ["Y", 0.03, -19.44, -11.67], ["Y", 5.88, -13.62, -9.75], ["Y", 3.94, -15.56, -11.67], ["Y", -1.87, -17.47, -13.64], ["Y", 7.83, -11.68, -11.69], ["Y", 1.97, -21.38, -5.86], ["Y", 0.05, -23.33, -7.79], ["Y", 5.86, -17.52, -5.88], ["Y", 3.94, -19.47, -7.79], ["Y", -1.89, -21.35, -9.73], ["Y", 7.82, -15.57, -7.83], ["Y", -1.9, -13.59, -9.74], ["Y", -3.85, -15.56, -11.66], ["Y", 1.99, -9.75, -9.73], ["Y", 0.05, -11.64, -11.66], ["Y", -5.78, -13.61, -13.6], ["Y", 3.95, -7.81, -11.68], ["Y", -1.89, -17.5, -5.87], ["Y", -3.83, -19.44, -7.76], ["Y", 1.99, -13.62, -5.84], ["Y", 0.05, -15.55, -7.79], ["Y", 5.88, -9.73, -5.83], ["Y", 3.93, -11.68, -7.78], ["Y", 1.93, -17.51, -1.96], ["Y", 0.1, -19.44, -3.89], ["Y", 5.85, -13.65, -1.96], ["Y", 3.95, -15.55, -3.89], ["Y", -1.91, -9.73, -5.84], ["Y", -3.88, -11.66, -7.78], ["Y", 1.97, -5.87, -5.85], ["Y", 0.03, -7.77, -7.76], ["Y", -5.81, -9.71, -9.7], ["Y", -3.76, -23.3, -3.94], ["Y", -1.86, -13.63, -1.99], ["Y", -3.85, -15.54, -3.89], ["Y", 1.98, -9.74, -1.94], ["Y", 0.05, -11.67, -3.9], ["Y", -5.79, -13.62, -5.8], ["Y", 3.9, -7.77, -3.9], ["Y", -1.89, -17.53, 1.91], ["Y", -3.86, -19.35, 0.09], ["Y", 1.95, -13.61, 1.91], ["Y", 0.09, -15.55, 0.03], ["Y", -5.81, -17.55, -1.96], ["Y", 3.92, -11.66, 0.01], ["Y", -5.81, -9.77, -1.95], ["Y", -7.77, -11.63, -3.9], ["Y", -1.91, -5.82, -1.96], ["Y", -3.84, -7.82, -3.86], ["Y", -9.7, -9.72, -5.83], ["Y", -0.05, -3.92, -3.86], ["Y", -5.88, -13.58, 1.98], ["Y", -7.78, -15.56, 0.02], ["Y", -1.9, -9.75, 1.95], ["Y", -3.86, -11.68, -0.01], ["Y", 1.97, -5.85, 1.95], ["Y", -0.01, -7.79, 0.0], ["Y", 5.9, -21.4, -9.77], ["Y", -3.94, -15.51, 3.92], ["Y", 9.77, -17.5, -9.72], ["Y", 0.0, -11.68, 3.9], ["Y", -1.95, -13.59, -17.53], ["Y", -11.63, -7.78, -3.85]]}, "notes_on_the_results": {"doubts": ["The perfect crystal should give zero, but gives 11 µΩ·cm in PBEsol and 11 µΩ·cm in LDA, as the fit can take low transitions between a crystal's own bands for scattering. This value may be too high by about as much."]}, "run_times": ["relaxations with the learned potential PET-MAD, and not DFT, 4 runs (192 to 204 atoms): 33 to 41 s each on 4 vCPUs (AMD EPYC).", "PBEsol relaxation, in VASP, 4 runs (192 to 204 atoms): 1,284 to 2,854 s each on 32 vCPUs (AMD EPYC).", "r²SCAN single point with optical matrix elements, in VASP, 6 runs (192 to 204 atoms): 2,313 to 5,333 s each on 32 vCPUs (AMD EPYC, Intel Xeon).", "PBEsol single point with optical matrix elements, in VASP, 6 runs (192 to 204 atoms): 1,279 to 3,343 s each on 32 vCPUs (AMD EPYC, Intel Xeon).", "LDA single point with optical matrix elements, in VASP, 6 runs (192 to 204 atoms): 1,243 to 2,767 s each on 32 vCPUs (AMD EPYC, Intel Xeon)."]}